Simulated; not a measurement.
{"formula": "RbLi2TlBr6", "space_group": "R3", "property": "electric field gradients and quadrupole couplings", "method": {"name": "r²SCAN+rVV10", "program": "dft", "known_error": "In our tests on 74 crystals, 83 quadrupole couplings of various elements lay typically 10% from the measured ones, and within 25% four times in five, though small ones can be far off."}, "notes": ["The gradients are for atoms at rest. Vzz is the tensor's principal value of largest size. A coupling is the size of eQVzz/h, for the isotope's tabulated quadrupole moment Q (Stone, IAEA, INDC(NDS)-0833, 2021). A site's number counts its element's sites in the structure's order.", "Spin–orbit coupling is left out, which can move the gradients at and beside Tl. In our tests it moved some heavy elements' by next to nothing, and Bi's in Bi₂Se₃ by over half.", "We haven't compared a gradient at Tl with measurement, so the known error doesn't cover it.", "The remaining notes are on the crystal's structure and ground state.", "The gap of a halide in r²SCAN+rVV10 is typically 25 to 35% too narrow, by our tests.", "With spin–orbit coupling a gap in r²SCAN+rVV10 is usually too narrow, so it needn't be nearer the real one than the gap without."], "structure": {"cell": {"a": 7.176, "c": 19.512}, "sites": [["Rb", "3a", 0, 0, 0], ["Li", "3a", 0, 0, 0.217], ["Li", "3a", 0, 0, 0.7268], ["Tl", "3a", 0, 0, 0.5366], ["Br", "9b", 0.0051, 0.3279, 0.8024], ["Br", "9b", 0.1081, 0.7719, 0.2977]], "relaxed_in": "r²SCAN+rVV10", "starting_structure": "a calculated one from the Alexandria database"}, "values": {"sites": {"Rb": {"Vzz_1e21_V_per_m2": 3.58, "asymmetry": 0.0, "isotope": "87Rb", "quadrupole_coupling_size_MHz": 11.6, "highest_NQR_line_MHz": 5.78}, "Li1": {"Vzz_1e21_V_per_m2": 0.006, "asymmetry": 0.0, "isotope": "7Li", "quadrupole_coupling_size_MHz": 0.0059, "highest_NQR_line_MHz": 0.003}, "Li2": {"Vzz_1e21_V_per_m2": -0.008, "asymmetry": 0.0, "isotope": "7Li", "quadrupole_coupling_size_MHz": 0.0073, "highest_NQR_line_MHz": 0.0037}, "Tl": {"Vzz_1e21_V_per_m2": 0.141, "asymmetry": 0.0}, "Br1": {"Vzz_1e21_V_per_m2": 30.5, "asymmetry": 0.33, "Vzz_axis": "towards a neighbouring Tl", "isotope": "79Br", "quadrupole_coupling_size_MHz": 227, "highest_NQR_line_MHz": 116}, "Br2": {"Vzz_1e21_V_per_m2": 22.5, "asymmetry": 0.5, "Vzz_axis": "towards a neighbouring Tl", "isotope": "79Br", "quadrupole_coupling_size_MHz": 168, "highest_NQR_line_MHz": 87.3}}}, "ground_state": {"method": "r²SCAN+rVV10", "program": "dft", "energy_above_hull_meV_per_atom": 54, "magnetic_order": "none"}, "notes_on_the_results": {"notes": ["By Löwdin's projections, Br1's p orbital along the axis of Vzz holds 1.64 electrons, and the two across it 1.93 each on average; Br2's p orbital along the axis of Vzz holds 1.67 electrons, and the two across it 1.92 each on average. These counts move charge from anions to cations, so they compare only between sites with like neighbours, and to about 0.03 electron. In our tests such counts followed large changes of a gradient, but not always those of about 10%."]}, "run_times": {"this_property": ["r²SCAN+rVV10 single point with electric field gradients (10 atoms, 162 k-points): 30 s on 4 vCPUs (Intel Xeon).", "r²SCAN+rVV10 single point (10 atoms, 162 k-points): 34 s on 4 vCPUs (Intel Xeon).", "Together these used 4.3 vCPU-minutes."]}}